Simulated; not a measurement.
{"what": "the O 1s XPS line, atom by atom", "series": ["the O 1s line in this stack, by the atom's bonds and depth, with typical atoms of the commonest and the most unlike bondings", "the O 1s line of O in each bonding at an interface, from that of the amorphous Al₂O₃ there, by the stack"], "stack": "Al₂O₃ on cation-terminated In₀.₅Ga₀.₅As(001)", "model": "The clean cell has 262 atoms and is 11.8 × 11.7 Å in the plane. It repeats 19 Å of In₀.₅Ga₀.₅As and 13 Å of amorphous Al₂O₃, with no vacuum. The cell is a periodic stack of 19 Å of In₀.₅Ga₀.₅As(001), at its own r²SCAN lattice in the plane, and 13 Å of amorphous Al₂O₃, of about 3.2 g/cm³. The alloy is ordered, with In and Ga in alternate planes that are normal to the interface. The channel's two faces have 19 In–O, 14 Ga–O and 2 Ga–H bonds. The film has just enough oxygen to close every shell. The learned potentials NEP89 and PET-MAD melted the film and cooled it over about 140 ps, with restraints that kept the faces' chosen bonds, the layers and a small dipole, and kept it from crystallising. It was chosen from several such quenches for a clean gap and a weak field in the channel, in r²SCAN. r²SCAN made and undid 12 defects in it, to let it settle, and relaxed its atoms and its period. A real interface has many local structures, and this is only one model. The disorder of so small a cell leaves a built-in field of about 0.5 V/nm in the film, in HSE06, which shifts its levels with depth.", "method": "XPS binding energies by ΔSCF in VASP 6.6.1, with plane waves to 420 eV and PAW potentials, in the screened hybrid HSE06, the meta-GGA r²SCAN and the GGA PBEsol, each self-consistent. A binding energy is the total energy with one core electron taken from one atom, less the ground state's, with the atoms held. The valence electrons relax about the hole. The hole is spherical and has no spin, and the other core electrons are frozen, so there are no multiplets, spin–orbit splittings, satellites or widths. The structures were relaxed beforehand in our DFT code's HSE06. The runs have the one k-point (¼, ¼, ¼). The electron leaves the cell, and the hole's periodic images are removed by this study's own solution of Komsa and Pasquarello's model, with the layers' calculated optical permittivities. That leaves a lone hole at its nearest interface, with the thick layer on each side going on for ever, and with any layer of under 8.5 Å between them as it is. No layer has free carriers. The PAW files are Al_GW, As_GW, Ga_d, H, In_d and O. VASP's warning from BRMIX comes once, as a charged cell's run starts from neutral atoms' densities, and is harmless there. Where mixing didn't settle, a run went on by direct minimisation, and any error from FEXCP is that first try's.", "known_errors": "Against measurements, this study's HSE06 values (r²SCAN's at metals) were off on average by 0.32 eV (28.4%) in 55 shifts of atoms at interfaces or defects (with the right sign in 50 of the 51 of 0.3 eV or more), 0.33 eV (12.1%) in 16 shifts between layers (with the right sign in 16 of the 16 of 0.3 eV or more) and 0.42 eV (42% of a typical shift of 1 eV) in 38 lines counted from another element's or from a metal's Fermi level. Our marks are 25% with nine right signs in ten for each of the first two groups, and 0.5 eV for the third. By those, the first misses. Without GeO₂'s values, whose miss led us to change Ge's PAW file, the first group was 0.29 eV (26.6%) off, and the first misses. 49 more measured values have no calculated one. A measured peak's assignment to a bonding is itself often inferred, and some were measured on another shell, as Ga's and Ge's 3d. Of the shifts in the first two groups, O's 12 were 0.50 eV (32.1%) off. As a test of the frozen core, HSE06's shifts between gas molecules were set against all-electron ΔSCF in PySCF: O 1s was, on average over 15 shifts, 0.02 eV (1%) off. In r²SCAN, a cell of twice the area moved six shifts in three clean stacks by up to 0.04 eV (4% of a shift of 1 eV), and a 4 × 4 mesh of k-points by up to 0.01. A shift between two layers includes this model's interface dipole. Its error can only be judged from the band offsets, which have the functional's own error too. In our DFT code's HSE06 its barrier for holes from In₀.₅Ga₀.₅As into amorphous Al₂O₃, as a mean over its interfaces, is 0.50 eV (19%) under one laboratory's measurement.", "conventions": "A shift is positive where the binding energy is higher, and counts from a layer's mean line in the clean stack: O 1s from that of the amorphous Al₂O₃. A mean line is that of the layer's regular inner atoms, with their mean initial state and the mean screening of up to three of them. A shift's initial-state part is that of the core's Kohn–Sham level in the ground state, and its final-state part is the rest, which comes from how the hole is screened. Each binding energy is calculated as a difference from the same line in a gas, and put on an absolute scale by the measured O 1s at 539.9 eV in H₂O (as given in Huang, J. Chem. Theory Comput., 20, 7990, 2024). A shift uses no measured value. The valence edge of In₀.₅Ga₀.₅As is its bulk's, at the layer's middle in the clean stack, in each functional's own bands, and a crystal's includes spin–orbit coupling. Its distance from this cell's last filled level is our DFT code's, with r²SCAN's for PBEsol. A measurement from the Fermi level is higher by that level's height over the edge. An IAO charge is an atom's charge in our DFT code's intrinsic atomic orbitals, in HSE06, without the hole. Atoms keep their numbers in the clean stack. A depth counts from the plane that divides two layers, which an interface's own atoms can lie on either side of. Interface 1 is the upper cation-terminated (001) face of In₀.₅Ga₀.₅As under Al₂O₃. Interface 2 is the lower cation-terminated (001) face of In₀.₅Ga₀.₅As under Al₂O₃.", "mean_lines": [{"line": "O 1s", "layer": "amorphous Al₂O₃", "inner_atoms": 50, "of_which_a_hole_counts_in_the_mean": 3, "shift_eV": "the zero", "O 1s binding energy from the valence edge of In₀.₅Ga₀.₅As, eV": {"HSE06": 530.66, "r²SCAN": 530.93, "PBEsol": 531.13}, "standard_deviation_of_their_initial_state_shifts_in_PBEsol_eV": 0.35, "slope_of_the_layer's_initial_state_shifts_along_z_in_PBEsol_eV_per_nm": -0.34, "part of the line that is screening by the other layers, in the continuum model, eV": -0.15}], "atoms_with_a_hole": [{"atom": "O111", "place": "1.3 Å into the amorphous Al₂O₃ from interface 1", "bonds_angstrom": {"Al202": 1.748, "Al145": 1.749, "In99": 2.152}, "bond_angles_degrees": [101, 112, 147], "iao_charge": -0.9, "O 1s shift, eV": {"HSE06": -0.56, "r²SCAN": -0.6, "PBEsol": -0.61}, "parts_of_PBEsol's_shift_eV": {"initial_state": 0.08, "final_state": -0.69}}, {"atom": "O162", "place": "1.4 Å into the amorphous Al₂O₃ from interface 1", "bonds_angstrom": {"Al143": 1.749, "Al207": 1.862, "Al246": 1.869}, "bond_angles_degrees": [94, 105, 148], "iao_charge": -0.91, "O 1s shift, eV": {"HSE06": -0.69, "r²SCAN": -0.71, "PBEsol": -0.71}, "parts_of_PBEsol's_shift_eV": {"initial_state": -0.34, "final_state": -0.37}}, {"atom": "O256", "place": "2.6 Å into the amorphous Al₂O₃ from interface 1", "bonds_angstrom": {"Al241": 1.883, "Al233": 1.934, "Al188": 1.953, "Al246": 1.972}, "iao_charge": -0.86, "O 1s shift, eV": {"HSE06": -0.31, "r²SCAN": -0.32, "PBEsol": -0.28}, "parts_of_PBEsol's_shift_eV": {"initial_state": 0.12, "final_state": -0.4}}, {"atom": "O224", "place": "5.1 Å into the amorphous Al₂O₃ from interface 1", "bonds_angstrom": {"Al166": 1.77, "Al196": 1.789, "Al154": 1.802}, "bond_angles_degrees": [96, 119, 145], "iao_charge": -0.9, "O 1s shift, eV": {"HSE06": 0.39, "r²SCAN": 0.39, "PBEsol": 0.35}, "parts_of_PBEsol's_shift_eV": {"initial_state": 0.31, "final_state": 0.04}}, {"atom": "O189", "place": "5.4 Å into the amorphous Al₂O₃ from interface 1", "bonds_angstrom": {"Al152": 1.744, "Al174": 1.826, "Al208": 1.867}, "bond_angles_degrees": [92, 129, 130], "iao_charge": -0.9, "O 1s shift, eV": {"HSE06": -0.49, "r²SCAN": -0.5, "PBEsol": -0.46}, "parts_of_PBEsol's_shift_eV": {"initial_state": -0.43, "final_state": -0.03}}, {"atom": "O132", "place": "6.3 Å into the amorphous Al₂O₃ from interface 1", "bonds_angstrom": {"Al154": 1.759, "Al218": 1.782, "Al244": 2.221, "Al152": 2.276}, "iao_charge": -0.89, "O 1s shift, eV": {"HSE06": -0.4, "r²SCAN": -0.39, "PBEsol": -0.35}, "parts_of_PBEsol's_shift_eV": {"initial_state": -0.19, "final_state": -0.16}}, {"atom": "O255", "place": "5.8 Å into the amorphous Al₂O₃ from interface 2", "bonds_angstrom": {"Al218": 1.758, "Al222": 1.767, "Al208": 1.945}, "bond_angles_degrees": [108, 119, 126], "iao_charge": -0.89, "O 1s shift, eV": {"HSE06": -0.07, "r²SCAN": -0.07, "PBEsol": -0.07}, "parts_of_PBEsol's_shift_eV": {"initial_state": -0.05, "final_state": -0.02}}, {"atom": "O165", "place": "2.7 Å into the amorphous Al₂O₃ from interface 2", "bonds_angstrom": {"Al135": 1.732, "Al242": 1.82}, "bond_angles_degrees": [134], "iao_charge": -0.93, "O 1s shift, eV": {"HSE06": -1.39, "r²SCAN": -1.38, "PBEsol": -1.33}, "parts_of_PBEsol's_shift_eV": {"initial_state": -0.81, "final_state": -0.52}}, {"atom": "O175", "place": "1.7 Å into the amorphous Al₂O₃ from interface 2", "bonds_angstrom": {"Al220": 1.716, "Al221": 1.812, "Al140": 1.861}, "bond_angles_degrees": [98, 113, 137], "iao_charge": -0.92, "O 1s shift, eV": {"HSE06": -1.15, "r²SCAN": -1.15, "PBEsol": -1.09}, "parts_of_PBEsol's_shift_eV": {"initial_state": -0.9, "final_state": -0.19}}, {"atom": "O117", "place": "0.8 Å into the amorphous Al₂O₃ from interface 2", "bonds_angstrom": {"Al135": 1.824, "Ga6": 1.906, "In7": 2.245}, "bond_angles_degrees": [118, 120, 120], "iao_charge": -0.81, "O 1s shift, eV": {"HSE06": -0.42, "r²SCAN": -0.48, "PBEsol": -0.48}, "parts_of_PBEsol's_shift_eV": {"initial_state": 1.0, "final_state": -1.48}}, {"atom": "O124", "place": "0.6 Å into the amorphous Al₂O₃ from interface 2", "bonds_angstrom": {"Al187": 1.739, "Al161": 1.788, "Ga4": 1.924}, "bond_angles_degrees": [90, 111, 158], "iao_charge": -0.86, "O 1s shift, eV": {"HSE06": 0.11, "r²SCAN": 0.07, "PBEsol": 0.06}, "parts_of_PBEsol's_shift_eV": {"initial_state": 0.66, "final_state": -0.6}}, {"atom": "O118", "place": "0.1 Å into the amorphous Al₂O₃ from interface 2", "bonds_angstrom": {"Al197": 1.745, "Ga2": 1.856}, "bond_angles_degrees": [111], "iao_charge": -0.88, "O 1s shift, eV": {"HSE06": -1.63, "r²SCAN": -1.64, "PBEsol": -1.56}, "parts_of_PBEsol's_shift_eV": {"initial_state": -0.28, "final_state": -1.28}}, {"atom": "O120", "place": "0.3 Å into the In₀.₅Ga₀.₅As from interface 2", "bonds_angstrom": {"Al220": 1.776, "Ga8": 1.857, "In5": 2.137}, "bond_angles_degrees": [93, 117, 145], "iao_charge": -0.86, "O 1s shift, eV": {"HSE06": -1.24, "r²SCAN": -1.28, "PBEsol": -1.18}, "parts_of_PBEsol's_shift_eV": {"initial_state": 0.02, "final_state": -1.2}}], "agreement_of_the_functionals_on_those_shifts": {"margin": 0.1, "all methods": {"on_each_atom's_sign": {"agree": 11, "disagree": 0, "too_close_to_tell": 2}, "on_each_pair's_order": {"agree": 70, "disagree": 0, "too_close_to_tell": 8}}, "r²SCAN against HSE06": {"on_each_atom's_sign": {"agree": 11, "disagree": 0, "too_close_to_tell": 2}, "on_each_pair's_order": {"agree": 71, "disagree": 0, "too_close_to_tell": 7}, "mean_difference": -0.0162, "mean_absolute_difference_as_percent_of_the_mean_size": 2.8, "mean_absolute_difference_in_changes_between_atoms_as_percent_of_their_mean_size": 3.6}, "PBEsol against HSE06": {"on_each_atom's_sign": {"agree": 11, "disagree": 0, "too_close_to_tell": 2}, "on_each_pair's_order": {"agree": 71, "disagree": 0, "too_close_to_tell": 7}, "mean_difference": 0.0108, "mean_absolute_difference_as_percent_of_the_mean_size": 6.6, "mean_absolute_difference_in_changes_between_atoms_as_percent_of_their_mean_size": 8.1}}, "PBEsol's initial-state shifts of all the O atoms, with no hole": [{"layer": "amorphous Al₂O₃", "bonded_to": "two Al", "atoms": 3, "mean_eV": -0.75, "range_eV": [-0.81, -0.68]}, {"layer": "amorphous Al₂O₃", "bonded_to": "three Al", "atoms": 64, "mean_eV": -0.03, "range_eV": [-0.9, 0.88]}, {"layer": "amorphous Al₂O₃", "bonded_to": "four Al", "atoms": 6, "mean_eV": -0.01, "range_eV": [-0.28, 0.34]}, {"layer": "amorphous Al₂O₃", "bonded_to": "two Al and one Ga", "atoms": 5, "mean_eV": 0.67, "range_eV": [0.39, 1.14]}, {"layer": "amorphous Al₂O₃", "bonded_to": "two Al and one In", "atoms": 11, "mean_eV": 0.12, "range_eV": [-0.16, 0.74]}, {"layer": "amorphous Al₂O₃", "bonded_to": "one Al and one Ga", "atoms": 1, "mean_eV": -0.28}, {"layer": "amorphous Al₂O₃", "bonded_to": "one Al, one Ga and one In", "atoms": 8, "mean_eV": 0.49, "range_eV": [0.02, 1.0]}], "median minutes for one hole on 32 CPUs, with each functional starting from the last one's orbitals": {"PBEsol": 6.9, "r²SCAN": 10.0, "HSE06": 54.0}, "run_times": ["single points of the ground state in VASP, in PBEsol, then r²SCAN, then HSE06 (262 atoms): 5,646 s on 32 vCPUs (AMD EPYC).", "single points with a core hole in VASP, in PBEsol, then r²SCAN, then HSE06, 13 runs (262 atoms): 2,549 to 5,066 s each on 32 vCPUs (AMD EPYC, Intel Xeon)."]}